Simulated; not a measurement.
{"title": "SiH₃CH₃(g) → SiH₂CH₃* + H*, at the two atoms of one dimer (bare Si and bare Si) on Si₀.₂₅Ge₀.₇₅(001)-2×1, strained to the lattice of Si (−3.0%)", "sort": "dissociative adsorption", "process": "epitaxy on Si₀.₂₅Ge₀.₇₅ from the vapour, or its doping, pretreatment or contamination", "equation": "SiH₃CH₃(g) → SiH₂CH₃* + H*", "surface": "Si₀.₂₅Ge₀.₇₅(001)-2×1, strained to the lattice of Si (−3.0%): rows of dimers, eight to a cell. It is clean. The site is the two atoms of one dimer (Si and Si), which are bare. In the equation, * marks a group on the surface.", "molecules": ["methylsilane"], "series": [{"series": "dissociative adsorption, as the crystal changes (reaction: SiH₃CH₃(g) → SiH₂CH₃* + H*; face: (001)-2×1; cover of the other sites: none; strain: that of growth on Si; at the two atoms of one dimer (bare Si and bare Si))", "what_changes": "the crystal", "here": "Si₀.₂₅Ge₀.₇₅"}, {"series": "dissociative adsorption, as the strain changes (reaction: SiH₃CH₃(g) → SiH₂CH₃* + H*; crystal: Si₀.₂₅Ge₀.₇₅; face: (001)-2×1; cover of the other sites: none; at the two atoms of one dimer (bare Si and bare Si))", "what_changes": "the strain", "here": "that of growth on Si"}, {"series": "dissociative adsorption, as the reaction changes (crystal: Si₀.₂₅Ge₀.₇₅; face: (001)-2×1; cover of the other sites: none; strain: that of growth on Si; at the two atoms of one dimer (bare Si and bare Si))", "what_changes": "the reaction", "here": "SiH₃CH₃(g) → SiH₂CH₃* + H*"}], "method": {"slab": "The slab has 7 atomic layers, and was built, before its strain, at the weighted mean of the r²SCAN+rVV10 lattice constants of Si and Ge. Its atoms are in one fixed random arrangement, apart from the site's, and other arrangements would give other values. Its lowest two layers are held, as is the underside's ending of H. The top's reconstruction and cover were chosen, and weren't tested against others. For this record DFT relaxed all but the 64 held atoms of the slab's 144 (Ge₈₃Si₂₉H₃₂), in a periodic cell of 15.37 by 15.37 Å at 90° (2.36 nm²) that is 27.5 Å high.", "dft": "Plane-wave PAW DFT in our DFT code, with a cutoff of 510 eV (around which the plane waves fade out), the single k-point (0.25, 0.25), Gaussian smearing of 0.02 eV and a dipole correction. Each gas is one molecule in a box, at the same cutoff. Structures were converged on r²SCAN+rVV10's own forces, to 0.03 eV/Å unless a doubt says otherwise, by our optimiser, in which a learned potential only chooses the next point. Each energy is then a single point with a search for lower electronic states, magnetic ones included. The values in HSE06-D3(BJ), rev-vdW-DF2 and RPBE are such single points on r²SCAN+rVV10's structures, and not those methods' own minima or saddles. RPBE has no dispersion term, so can put a state that dispersion binds, as it does a large adsorbed molecule, far too high.", "search": "Paths were searched with the potential PET-MAD (PET-MAD-S 1.6, learned from r²SCAN without spin), with D3(BJ) added. From 2 choices of reacting atoms it relaxed 216 poses with the bonds half made, tried to climb from 30 of them to saddles, and drove the bonds from 20 other starts, and found 13 paths, repeats included. Some of those tries were on this slab with its other bare atoms of group IV capped by H, since the potential can let them catch the fragments. A saddle from there was only a first guess on the bare slab. 2 of the lowest paths were then tried in DFT. The record gives one that runs downhill from the gas if there is one, and otherwise the lowest, preferring those without side reactions. Each saddle has a negative curvature in DFT, and was followed down on both sides. A lower path, or another reaction altogether, may exist. Any barrier between the gas and the path's start wasn't searched for in DFT.", "zero_point_terms": "They are harmonic, from the vibrations of 14 atoms at and around the reacting bonds, with all the others held. Each is for r²SCAN+rVV10's own states, and needn't suit a method whose value is between others.", "warnings": "The optimiser's points go through the program's interface for dynamics, which can warn of a trajectory's energy whenever the search jumps to an unrelated structure. A real change of electronic state at a given structure shows against its single point, and is then listed as a doubt."}, "known_errors": ["This sort of step missed our check against measurements. Against 3 measured activation energies of hydrides' and HCl's sticking on Si(001) and Ge(001), with zero-point terms added and the lowest of our mechanisms for each, r²SCAN+rVV10 was off by 0.33 eV on average (98% of their mean size), and too low in each. On the same structures the error was 0.26 eV (77%) in HSE06-D3(BJ), 0.21 eV (62%) in rev-vdW-DF2, 0.19 eV (57%) in RPBE. An apparent activation energy of sticking is only a rough measure of the saddle's energy from the gas.", "In 94 random steps of this kind, a second search with two to four times the tries found a path more than 0.1 eV lower, or one with no barrier, in 6, where barriers averaged 1.0 eV. Six slower ones hadn't ended, and neither search can find a mechanism that wasn't among its routes.", "On our structures, mostly of non-metals, VASP's single points repeated 133 of r²SCAN+rVV10's barriers to 0.008 eV on average (1% of their mean size), and 159 reaction energies to 0.012 eV (1%). A finer k-mesh moved such values by under 0.01 eV on average (under 1%), and by 0.17 eV at most.", "Energies are electronic ones, extrapolated to no smearing, with no zero-point, thermal or entropy terms and no spin–orbit coupling. They hold for this slab and coverage, and the slab's size wasn't varied for this case."], "doubts": ["Some of these results are doubtful; see the notes after them."], "reacting_bonds": {"site_and_mechanism": "SiH₂CH₃ goes to a surface Si atom and H to the other", "bonds_to_form": ["Si145–Si12", "H150–Si11"], "bonds_to_break": ["Si145–H150"]}, "outcome": "One saddle was found on the path.", "values": [{"quantity": "barrier", "definition": "The energy of the saddle less that of the path's start.", "eV": {"r²SCAN+rVV10": 0.31, "HSE06-D3(BJ)": 0.35, "rev-vdW-DF2": 0.39, "RPBE": 0.39}, "agreement": "The slab's 3 methods with dispersion span 0.08 eV, or 26% of r²SCAN+rVV10's value.", "zero_point_term_to_add_eV": {"r²SCAN+rVV10": -0.02}}, {"quantity": "saddle's energy from the gas", "definition": "The energy of the saddle less that of the reactants apart. It's negative where the saddle lies below the gas's level.", "eV": {"r²SCAN+rVV10": -0.21, "HSE06-D3(BJ)": -0.28, "rev-vdW-DF2": -0.04, "RPBE": 0.42}, "agreement": "The slab's 3 methods with dispersion agree on the sign, and span 0.24 eV, or 114% of r²SCAN+rVV10's value. RPBE, without dispersion, has the opposite sign to r²SCAN+rVV10.", "zero_point_term_to_add_eV": {"r²SCAN+rVV10": 0.0}}, {"quantity": "reverse barrier", "definition": "The energy of the saddle less that of the path's end.", "eV": {"r²SCAN+rVV10": 2.04, "HSE06-D3(BJ)": 2.05, "rev-vdW-DF2": 1.92, "RPBE": 1.91}, "agreement": "The slab's 3 methods with dispersion span 0.13 eV, or 6% of r²SCAN+rVV10's value.", "zero_point_term_to_add_eV": {"r²SCAN+rVV10": -0.04}}, {"quantity": "largest rise", "definition": "Each method's own largest rise from one state to a later one, between the reactants and the products, among the states that it calculated. In r²SCAN+rVV10 it's from the path's start to the saddle.", "eV": {"r²SCAN+rVV10": 0.31, "HSE06-D3(BJ)": 0.35, "rev-vdW-DF2": 0.39, "RPBE": 0.42}, "agreement": "The slab's 3 methods with dispersion span 0.08 eV, or 26% of r²SCAN+rVV10's value.", "zero_point_term_to_add_eV": {"r²SCAN+rVV10": -0.02}}, {"quantity": "adsorption energy", "definition": "The energy of the path's start less that of the reactants apart. It's negative where the gas binds, before it reacts. Only places near the reacting sites were searched.", "eV": {"r²SCAN+rVV10": -0.52, "HSE06-D3(BJ)": -0.63, "rev-vdW-DF2": -0.42, "RPBE": 0.04}, "agreement": "The slab's 3 methods with dispersion agree on the sign, and span 0.21 eV, or 40% of r²SCAN+rVV10's value. RPBE, without dispersion, has the opposite sign to r²SCAN+rVV10.", "zero_point_term_to_add_eV": {"r²SCAN+rVV10": 0.02}}, {"quantity": "reaction energy", "definition": "The energy of the path's end less that of the reactants apart. It's negative where the step releases energy. The product is the minimum in which this path ends, and may not be the lowest.", "eV": {"r²SCAN+rVV10": -2.26, "HSE06-D3(BJ)": -2.33, "rev-vdW-DF2": -1.95, "RPBE": -1.49}, "agreement": "The slab's 3 methods with dispersion agree on the sign, and span 0.38 eV, or 17% of r²SCAN+rVV10's value. RPBE, without dispersion, has the same sign as r²SCAN+rVV10.", "zero_point_term_to_add_eV": {"r²SCAN+rVV10": 0.04}}, {"quantity": "reaction energy to the lowest product found", "definition": "The same equation's energy, to the lowest product of a separate search over sites and conformers, which a learned potential proposed and DFT relaxed. No path to that product was calculated. This case's series take this value. Its route or site, before it relaxed: SiH₂CH₃ goes to a surface Si atom and H to the other. In it Si11 is bonded to H150, Ge23, Ge27 and Si12; Si12 is bonded to Si145, Ge28, Ge24 and Si11; Si145 is bonded to H152, H151, C146 and Si12; H150 is bonded to Si11.", "eV": {"r²SCAN+rVV10": -2.31, "HSE06-D3(BJ)": -2.4, "rev-vdW-DF2": -2.0, "RPBE": -1.46}, "agreement": "The slab's 3 methods with dispersion agree on the sign, and span 0.40 eV, or 17% of r²SCAN+rVV10's value. RPBE, without dispersion, has the same sign as r²SCAN+rVV10."}], "rate_constants": {"about": "log₁₀ of rates in s⁻¹ over one saddle at one site, by harmonic transition-state theory. Each takes its method's energies, and r²SCAN+rVV10's quantum vibrations of the atoms that the zero-point terms cover, with those under 50 cm⁻¹ raised to that. The spread is that of the methods with dispersion. It isn't the whole error, since tunnelling, other paths, anharmonic motion and the other atoms' entropy are left out. None is given where a barrier is too low for the theory, or from a molecule that the method binds by under 3kT. They haven't been checked against measurements, and aren't rates of growth or etching.", "tables": [{"of": "From the gas over the saddle. It's for a free site and an ideal gas at 1 Torr, and holds while adsorbed molecules mostly desorb again. None is given where they would mostly fill the site.", "rates": [{"celsius": 300, "log10_per_second": {"r²SCAN+rVV10": 3.1, "HSE06-D3(BJ)": 3.7, "rev-vdW-DF2": 1.5, "RPBE": -2.5}, "spread_in_decades": 2.2}, {"celsius": 400, "log10_per_second": {"r²SCAN+rVV10": 2.9, "HSE06-D3(BJ)": 3.4, "rev-vdW-DF2": 1.6, "RPBE": -1.9}, "spread_in_decades": 1.8}, {"celsius": 500, "log10_per_second": {"r²SCAN+rVV10": 2.8, "HSE06-D3(BJ)": 3.2, "rev-vdW-DF2": 1.6, "RPBE": -1.4}, "spread_in_decades": 1.6}]}, {"of": "From the path's start over the saddle. The molecule can desorb instead, so this doesn't rank gases by how readily they react.", "rates": [{"celsius": 300, "log10_per_second": {"r²SCAN+rVV10": 9.6, "HSE06-D3(BJ)": 9.2, "rev-vdW-DF2": 8.8, "RPBE": null}, "spread_in_decades": 0.8}, {"celsius": 400, "log10_per_second": {"r²SCAN+rVV10": 9.9, "HSE06-D3(BJ)": 9.6, "rev-vdW-DF2": 9.3, "RPBE": null}, "spread_in_decades": 0.6}, {"celsius": 500, "log10_per_second": {"r²SCAN+rVV10": 10.2, "HSE06-D3(BJ)": 9.9, "rev-vdW-DF2": 9.7, "RPBE": null}, "spread_in_decades": 0.5}]}, {"of": "Backwards from the path's end over the saddle.", "rates": [{"celsius": 300, "log10_per_second": {"r²SCAN+rVV10": -5.0, "HSE06-D3(BJ)": -5.1, "rev-vdW-DF2": -3.9, "RPBE": -3.8}, "spread_in_decades": 1.2}, {"celsius": 400, "log10_per_second": {"r²SCAN+rVV10": -2.3, "HSE06-D3(BJ)": -2.4, "rev-vdW-DF2": -1.4, "RPBE": -1.4}, "spread_in_decades": 1.0}, {"celsius": 500, "log10_per_second": {"r²SCAN+rVV10": -0.4, "HSE06-D3(BJ)": -0.4, "rev-vdW-DF2": 0.5, "RPBE": 0.5}, "spread_in_decades": 0.9}]}]}, "notes": ["HSE06-D3(BJ)'s values are less sure, since the program warned of the surface before the step, the path's start, the saddle and the path's end (dispersion reference change)."], "states": {"about": "All of these are r²SCAN+rVV10's, unless a key names another method. An atom's number is its place in the cell, and a bonded neighbour is any atom within about 1.3 times the sum of the covalent radii, which at a saddle can be a mere contact. Energies count from the surface before the step, with any arriving gas far away. An imaginary wavenumber is from DFT's curvature along a direction that the optimiser's model gave, so its size is a lower limit. Stiff vibrations are the harmonic ones above 1300 cm⁻¹, of the atoms around the reacting bonds alone. Bader's charges are left out where their basins were doubtful, and on a slab with covalent bonds between like atoms, where their signs can mislead. Löwdin's are on another scale, and are too positive by the electrons that their orbitals miss, as their mean shows. A slab's gap and edges are those of the whole thin slab at its k-points, surface states and underside included, so they aren't the material's own. Those points omit Γ, so they can overstate even the slab's gap, and serve only to compare states. Where a molecule has no bound empty level, its LUMO is a state of its box. The dipole is the whole cell's, and is positive where its positive end is on top.", "in_order": [{"state": "the surface before the step", "is": "a minimum", "bonded_neighbours_Å": {"Si11": "Si12 2.34, Ge23 2.35, Ge27 2.37", "Si12": "Si11 2.34, Ge24 2.41, Ge28 2.41"}, "loewdin_charges_e": {"Si11": 0.27, "Si12": -0.07, "mean of all atoms": 0.03}, "gap_eV": {"r²SCAN+rVV10": 0.79, "HSE06-D3(BJ)": 1.17}, "band_edges_from_the_vacuum_eV": {"r²SCAN+rVV10": {"highest_filled": -5.14, "lowest_empty": -4.35}, "HSE06-D3(BJ)": {"highest_filled": -5.27, "lowest_empty": -4.1}}, "dipole_e_Å": -0.18}, {"state": "the arriving gas", "is": "a molecule of SiCH₆", "lengths_Å": {"Si145–H150": 1.48}, "stiff_vibrations_per_cm": [1457, 1458, 2216, 2217, 2221, 3039, 3117, 3118], "bonded_neighbours_Å": {"Si145": "H152 1.48, H151 1.48, H150 1.48, C146 1.87", "H150": "Si145 1.48"}, "loewdin_charges_e": {"Si145": 0.74, "H150": -0.1, "mean of all atoms": 0.04}, "homo_lumo_gap_eV": {"r²SCAN+rVV10": 8.06, "HSE06-D3(BJ)": 8.33}}, {"state": "the path's start", "is": "a minimum", "energy_eV": -0.52, "lengths_Å": {"Si145–Si12": 3.74, "H150–Si11": 1.77, "Si145–H150": 1.56}, "stiff_vibrations_per_cm": [1436, 1446, 1835, 2229, 2271, 3032, 3111, 3125], "bonded_neighbours_Å": {"Si11": "H150 1.77, Ge23 2.38, Ge27 2.39, Si12 2.40", "Si12": "Si11 2.40, Ge24 2.42, Ge28 2.42", "Si145": "H152 1.48, H151 1.48, H150 1.56, C146 1.85", "H150": "Si145 1.56, Si11 1.77"}, "loewdin_charges_e": {"Si11": 0.27, "Si12": -0.15, "Si145": 0.85, "H150": -0.1, "mean of all atoms": 0.03}, "gap_eV": {"r²SCAN+rVV10": 0.81, "HSE06-D3(BJ)": 1.19}, "dipole_e_Å": 0.33}, {"state": "the saddle", "is": "a saddle", "energy_eV": -0.21, "lengths_Å": {"Si145–Si12": 2.76, "H150–Si11": 1.59, "Si145–H150": 1.76}, "angles_deg": {"H150–Si145–Si12": 81, "Si145–H150–Si11": 116}, "imaginary_wavenumber_per_cm": 158, "stiff_vibrations_per_cm": [1433, 1447, 1769, 2121, 2203, 3018, 3093, 3130], "bonded_neighbours_Å": {"Si11": "H150 1.59, Ge23 2.39, Ge27 2.39, Si12 2.39, Si145 2.84", "Si12": "Si11 2.39, Si145 2.76, Ge28 2.39, Ge24 2.39", "Si145": "H152 1.48, H151 1.50, H150 1.76, C146 1.86, Si12 2.76, Si11 2.84", "H150": "Si11 1.59, Si145 1.76"}, "loewdin_charges_e": {"Si11": 0.24, "Si12": -0.13, "Si145": 0.8, "H150": -0.05, "mean of all atoms": 0.03}, "gap_eV": {"r²SCAN+rVV10": 0.82, "HSE06-D3(BJ)": 1.2}, "dipole_e_Å": 0.13}, {"state": "the path's end", "is": "a minimum", "energy_eV": -2.26, "lengths_Å": {"Si145–Si12": 2.34, "H150–Si11": 1.49, "Si145–H150": 4.09}, "stiff_vibrations_per_cm": [1448, 1451, 2154, 2168, 2195, 3021, 3098, 3107], "bonded_neighbours_Å": {"Si11": "H150 1.49, Ge23 2.39, Ge27 2.39, Si12 2.39", "Si12": "Si145 2.34, Si11 2.39, Ge28 2.37, Ge24 2.38", "Si145": "H151 1.49, H152 1.49, C146 1.87, Si12 2.34", "H150": "Si11 1.49"}, "loewdin_charges_e": {"Si11": 0.2, "Si12": 0.06, "Si145": 0.61, "H150": -0.04, "mean of all atoms": 0.03}, "gap_eV": {"r²SCAN+rVV10": 0.81, "HSE06-D3(BJ)": 1.19}, "dipole_e_Å": 0.0}]}, "structures": {"about": "Positions in Å of the reacting groups and the atoms that hold them, with the vacuum along +z. The slab is periodic in its plane, so two bonded atoms may be printed a cell apart. The minima and saddles are r²SCAN+rVV10's.", "the path's start": "Si11 8.65 7.73 15.16; Si12 10.96 7.75 15.82; Ge23 7.81 5.68 14.30; Ge24 11.49 5.94 14.30; Ge27 7.83 9.75 14.19; Ge28 11.42 9.49 14.21; Si145 8.06 8.06 18.16; C146 8.80 6.53 18.91; H147 9.03 6.72 19.96; H148 8.11 5.69 18.84; H149 9.73 6.27 18.40; H150 7.72 7.76 16.67; H151 6.71 8.38 18.69; H152 8.93 9.25 18.15", "the saddle": "Si11 8.56 7.73 15.22; Si12 10.90 7.74 15.67; Ge23 7.81 5.66 14.30; Ge24 11.49 5.89 14.27; Ge27 7.82 9.76 14.19; Ge28 11.43 9.53 14.18; Si145 9.34 7.98 17.93; C146 10.13 6.46 18.67; H147 9.84 6.38 19.72; H148 9.76 5.57 18.16; H149 11.21 6.49 18.57; H150 8.07 7.79 16.73; H151 8.07 8.17 18.70; H152 9.99 9.31 18.02", "the path's end": "Si11 8.40 7.73 15.45; Si12 10.79 7.72 15.49; Ge23 7.81 5.72 14.31; Ge24 11.48 5.84 14.20; Ge27 7.83 9.70 14.22; Ge28 11.43 9.57 14.15; Si145 11.91 7.62 17.54; C146 11.82 5.88 18.24; H147 12.29 5.83 19.22; H148 10.78 5.55 18.34; H149 12.34 5.19 17.57; H150 7.88 7.77 16.85; H151 11.32 8.61 18.48; H152 13.33 8.01 17.30"}, "notes_on_the_results": {"doubts": ["The program warned of the lowest product in HSE06-D3(BJ) (dispersion reference change)."]}, "run_times": ["relaxations with the learned potential PET-MAD and D3(BJ) (144 atoms): 44 s on 8 vCPUs (AMD EPYC).", "r²SCAN+rVV10 relaxation in our DFT code, with the learned potential PET-MAD choosing the steps, 9 runs (144 to 152 atoms): 71 to 273 s each on 16 vCPUs (AMD EPYC).", "r²SCAN+rVV10 single point in our DFT code, with a search for lower electronic states, 12 runs (144 to 152 atoms): 176 to 688 s each on 16 vCPUs (AMD EPYC, AMD EPYC 9755, Intel Xeon, Intel Xeon 6975P-C).", "search for the step's paths with the learned potential PET-MAD and D3(BJ), 2 runs (152 to 166 atoms): 3,027 to 3,439 s each on 16 vCPUs (AMD EPYC).", "r²SCAN+rVV10 relaxation of a molecule in our DFT code, with the learned potential PET-MAD choosing the steps (8 atoms): 19 s on 8 vCPUs (AMD EPYC).", "r²SCAN+rVV10 single point of a molecule in our DFT code, with a search for lower electronic states (8 atoms): 18 s on 8 vCPUs (AMD EPYC).", "r²SCAN+rVV10 search for saddles and their ends in our DFT code, with the learned potential PET-MAD choosing the steps (152 atoms): 8,544 s on 16 vCPUs (Intel Xeon).", "search for the lowest product with the learned potential PET-MAD and D3(BJ) (152 atoms): 441 s on 16 vCPUs (AMD EPYC).", "rev-vdW-DF2 single point in our DFT code, with a search for lower electronic states, 2 runs (144 to 152 atoms): 141 to 364 s each on 16 vCPUs (AMD EPYC, AMD EPYC 9755).", "RPBE single point in our DFT code, with a search for lower electronic states, 2 runs (144 to 152 atoms): 194 to 282 s each on 16 vCPUs (AMD EPYC 9755, Intel Xeon).", "HSE06-D3(BJ) single point in our DFT code, with a search for lower electronic states (152 atoms): 38 s on one H100.", "rev-vdW-DF2 single point of a molecule in our DFT code, with a search for lower electronic states (8 atoms): 14 s on 8 vCPUs (AMD EPYC).", "RPBE single point of a molecule in our DFT code, with a search for lower electronic states (8 atoms): 9 s on 8 vCPUs (AMD EPYC).", "HSE06-D3(BJ) single point of a molecule in our DFT code, with a search for lower electronic states (8 atoms): 14 s on 8 vCPUs (AMD EPYC).", "HSE06-D3(BJ) single point in our DFT code, with a search for lower electronic states (144 atoms): 30 s on one H200.", "rev-vdW-DF2 single points on 3 structures in our DFT code, with a search for lower electronic states (152 atoms): 1,660 s on 16 vCPUs (Intel Xeon).", "RPBE single points on 3 structures in our DFT code, with a search for lower electronic states (152 atoms): 995 s on 16 vCPUs (Intel Xeon).", "a run of our DFT code that needed more memory (152 atoms): 745 s on 16 vCPUs (AMD EPYC).", "HSE06-D3(BJ) single points on 3 structures in our DFT code, with a search for lower electronic states (152 atoms): 4,715 s on 32 vCPUs (AMD EPYC 9755).", "r²SCAN+rVV10 force constants by finite differences in our DFT code, 4 runs (144 to 152 atoms): 1,489 to 3,112 s each on 16 vCPUs (AMD EPYC, Intel Xeon).", "r²SCAN+rVV10 force constants by finite differences in our DFT code (8 atoms): 98 s on 8 vCPUs (AMD EPYC)."]}